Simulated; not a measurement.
{"formula": "NiRhPt", "space_group": "I4mm", "property": "Bader charges", "method": {"name": "r²SCAN, with Bader's analysis of the density", "program": "our DFT code", "known_error": "In our tests on over 100 crystals, our DFT code's and VASP's mean charges of an element differed by 0.01 e in the median, and by about 0.3 e at most, in perchlorates, where our DFT code's match a calculation with all the electrons."}, "notes": ["A Bader charge is not an oxidation state: in a salt it's usually smaller, and in an alloy it also counts how the atoms share the space.", "Our own script averages the atoms' charges, and gives any maximum of the density on a bond between two like atoms of a non-metal or metalloid to those atoms.", "Electrons between the atoms, as in an electride, count as an atom's unless the density has a maximum there.", "The values leave out spin–orbit coupling.", "The remaining notes are on the crystal's structure and ground state.", "The magnetic orders were compared without spin–orbit coupling, which is strong on Rh, and can change which is lowest.", "r²SCAN can give a metal moments that are too large, or that the real one lacks, and can choose the wrong order."], "values": {"mean_charges_e": {"Ni": 0.33, "Rh": 0.0, "Pt": -0.33}, "mean_basin_volumes_Å3": {"Ni": 10.2, "Rh": 14.1, "Pt": 16.1}}, "structure": {"cell": {"a": 2.691, "c": 11.129}, "sites": [["Ni", "2a", 0, 0, 0], ["Rh", "2a", 0, 0, 0.3458], ["Pt", "2a", 0, 0, 0.6642]], "relaxed_in": "r²SCAN", "starting_structure": "a calculated one from the Alexandria database"}, "ground_state": {"method": "r²SCAN", "program": "our DFT code", "energy_above_hull_meV_per_atom": 38, "magnetic_order": "ferromagnetic"}, "run_times": {"this_property": ["Our DFT code, r²SCAN single point with Bader charges (3 atoms, 5,400 k-points, spin-polarised): 3.4 min on 4 vCPUs (Intel Xeon)."]}}